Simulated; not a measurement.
{"formula": "Co2NbIn", "space_group": "Fm-3m", "property": "magnetic moments under pressure", "method": {"name": "r²SCAN, from cells of slightly less and more volume with the shape and atoms relaxed, at 0 K", "program": "dft", "known_error": "In our tests of r²SCAN on three strongly magnetic metals, the net moment's fall with pressure was within 12% of the measured one in two of them, but three times too small in YFe₂, and in 29 crystals whose d ln m/d ln V was 1 or more, another meta-GGA found no magnetic order in half, and typically differed by a factor of two in the rest."}, "notes": ["The remaining notes are on the crystal's structure and ground state.", "r²SCAN can give a metal moments that are too large, or that the real one lacks, and can choose the wrong order."], "values": {"log_moment_slope_with_log_volume": 1.45, "hydrostatic_bulk_modulus_GPa": 181}, "structure": {"cell": {"a": 6.14}, "sites": [["Co", "8c", 0.25, 0.25, 0.25], ["Nb", "4a", 0, 0, 0], ["In", "4b", 0.5, 0.5, 0.5]], "relaxed_in": "r²SCAN", "starting_structure": "a calculated one from the Open Quantum Materials Database"}, "ground_state": {"method": "r²SCAN", "program": "dft", "energy_above_hull_meV_per_atom": 0, "magnetic_order": "ferromagnetic"}, "notes_on_the_results": {"notes": ["With 2% less and more volume (steps of 0.02 in ln V), and the shape and atoms relaxed, in the same magnetic order, the pressure changes by +3.79 and −3.45 GPa, which is a bulk modulus of 181 GPa.", "The integral of the spin density's size, which is 0.74 μB per atom, changes by −2.82% when squeezed and by +2.99% when stretched, so d ln m/d ln V is 1.45. The net moment changes by −0.001 and +0.002 μB per formula unit."]}, "run_times": {"this_property": ["r²SCAN relaxation in a fixed cell, 3 runs (4 atoms, 15×15×15 k-mesh, spin-polarised, 1 step): 6 to 8 s each on 16 vCPUs (AMD EPYC), summing to 21 s."]}}